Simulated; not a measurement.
{"formula": "BaDy2NiO5", "space_group": "Immm", "property": "surface energy and band edges", "of": {"face": "(1 0 0)", "termination": "BaDy2NiO5, with BaDy2NiO5 at 1.88 Å beneath it as cut"}, "method": {"name": "r²SCAN+U (U = 2.4 eV on Ni) on a slab, with HSE06 for the band edges that are marked so", "program": "our DFT code", "known_error": "Magnets with a gap are untested, and on ten faces of other crystals ionisation energies were on average 0.8 eV too low in r²SCAN and 0.4 eV off in HSE06, and up to 1.7 and 1.1 too low. No slab in those tests had a U."}, "notes": ["The slab was started in the crystal's magnetic order, and no other was tried at the face.", "The band edges are the crystal's own, and leave out the face's states in the gap.", "The moments are sizes, for each element's outermost atoms, however deep those lie. Each is within a sphere whose radius is about 0.4 of its atom's shortest bond, so a change in that bond at the face changes the value by that alone.", "The cut breaks 12.3 Ba–O (2.94 Å), 12.3 Dy–O (2.41 Å) and 3.1 Ni–O (1.88 Å) bonds per nm², for the two new faces together.", "With a U, the d or f electrons at a face may have several states, and no other was sought.", "The band edges leave out the 4f levels of Dy, which may really lie in the gap and set the ionisation energy or the affinity.", "The slab is bare and stoichiometric. A learned potential (PET-OMat) chose its cut and starting positions, from which r²SCAN+U relaxed it, with its middle held. A reconstruction may have been missed.", "The remaining notes are on the crystal's structure and ground state.", "Dy is calculated as trivalent, with its 4f electrons held in the core, so their moment and levels are left out. Its PAW file is pslibrary's, regenerated with an added f projector that was set by agreement with VASP.", "In our tests on oxides of divalent Mn or Ni, the gap in r²SCAN with a U was mostly too narrow, by up to 1.8 eV.", "r²SCAN+U can choose the wrong magnetic order, or give one to a crystal that really has none."], "caution": "Some of these results are doubtful; see the notes after them.", "values": {"surface_energy_J_per_m2": 1.37, "ionisation_energy_eV": 3.98, "electron_affinity_eV": 1.29, "ionisation_energy_hse06_eV": 4.54, "electron_affinity_hse06_eV": 0.91, "gap_at_face_eV": 2.51, "empty_surface_states_below_conduction_bottom_eV": 0.19, "tensile_surface_stress_averaged_over_directions_N_per_m": 1.1, "outer_atoms_move_out_from_slab_middle_A": {"O": {"least": -0.2, "greatest": 0.29}, "Dy": -0.17, "Ba": -0.31, "Ni": 0.01}, "moment_within_spheres_of_topmost_atoms_μB": {"Ni": 1.61}, "their_moment_within_spheres_in_the_crystal_μB": {"Ni": 1.6}}, "structure": {"cell": {"a": 3.765, "b": 5.754, "c": 11.338}, "sites": [["Ba", "2a", 0, 0, 0], ["Dy", "4j", 0.5, 0, 0.2971], ["Ni", "2c", 0.5, 0.5, 0], ["O", "2d", 0.5, 0, 0.5], ["O", "8l", 0, 0.2399, 0.3505]], "relaxed_in": "r²SCAN+U (U = 2.4 eV on Ni)", "starting_structure": "a measured one from the Crystallography Open Database", "slab": {"atoms": 162, "thickness_A": 16.9, "surface_cell": {"a": 5.75, "b": 22.68, "gamma": 90.0}}}, "ground_state": {"method": "r²SCAN+U", "program": "our DFT code", "energy_above_hull_meV_per_atom": 5, "magnetic_order_without_4f_moments": "antiferromagnetic"}, "notes_on_the_results": {"notes": ["The lowest of the face's empty states lies only 1.48 eV under the vacuum level, and so may reach well outside the face."]}, "run_times": {"this_property": ["The learned potential PET-OMat, first guess at the structure, which DFT may not use (18 atoms): 12 s on 4 vCPUs (AMD EPYC).", "The learned potential PET-OMat, screening and relaxations of candidate slabs, 5 runs: from 9 s (at most 96 atoms) to 12 min (at most 96 atoms, 11 faces) on 16 vCPUs (AMD EPYC), summing to 21 min.", "Our DFT code, r²SCAN+U relaxation in a fixed cell, 6 runs (spin-polarised, cell with vacuum): from 42 s (36 atoms, 9 k-points, 6 steps) to 4.3 min (108 atoms, 6 k-points, 6 steps) on 16 vCPUs, summing to 11 min.", "Our DFT code, r²SCAN+U single point, 11 runs (spin-polarised): from 12 s (36 atoms, 4 k-points, cell with vacuum) to 2.5 min (162 atoms, 4 k-points, cell with vacuum) on 16 vCPUs, summing to 10 min.", "Our DFT code, r²SCAN+U single point (18 atoms, 60 k-points, spin-polarised): 50 s on 4 vCPUs (Intel Xeon).", "Our DFT code, r²SCAN+U single point with band energies, 3 runs (spin-polarised, cell with vacuum): from 89 s (54 atoms, 12 k-points, bands at 20 k-points) to 6.9 min (162 atoms, 4 k-points, bands at 13 k-points) on 16 vCPUs (AMD EPYC), summing to 12 min.", "Our DFT code, r²SCAN+U single point with band energies (18 atoms, 30 k-points, bands at 1 k-point, spin-polarised): 21 s on 4 vCPUs (Intel Xeon).", "Our DFT code, HSE06 single point with band energies (18 atoms, 30 k-points, bands at 2 k-points, spin-polarised): 2.6 min on 16 vCPUs (AMD EPYC).", "Our DFT code, HSE06 single point, 2 runs (spin-polarised, cell with vacuum): 76 min (72 atoms, 4 k-points) and 3.3 h (108 atoms, 3 k-points) on 32 vCPUs.", "Our DFT code, HSE06 single point (36 atoms, 4 k-points, spin-polarised, cell with vacuum): 23 min on 16 vCPUs (Intel Xeon).", "Together these used 167 vCPU-hours.", "These runs were for 3 cuts of its faces together."]}}